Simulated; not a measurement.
{"formula": "V2Co2Rh", "space_group": "P4/mbm", "property": "magnetic ground state among collinear orders", "method": {"name": "r²SCAN", "program": "dft", "known_error": "On metals of V to Ni other than oxides and halides in our tests, it told rightly whether a magnet has a net moment or is an antiferromagnet in 82 of 96, made strong magnets' net moments 14% too large on average, and gave moments to 13 of 22 that have no magnetic order. Its competing phases and elements may have used any of our builds. Put on one zero, their energies agreed within 0.13 meV per atom in nine of ten, but about one magnetic run in fifty ended in another state."}, "notes": ["The moments are spins alone, and a site's is that within a sphere whose radius is about 0.4 of its atom's shortest bond.", "r²SCAN puts the magnetic metals Cr, Fe and Co too low in energy beside many of their compounds, so one that has been made can seem unstable, most of all where that element is among its competing phases.", "Plain r²SCAN's moments in the antiferromagnetic metals that we tested were about right where the measured ones are large, but 1 to 2 μB too high where those are about 2 μB or less. Plain r²SCAN also gives moments, small or large, to many metals that have no magnetic order."], "caution": "Some of these results are doubtful; see the notes after them.", "values": {"magnetic_order": "antiferromagnetic", "kind_of_order_is_decided_in_this_method": false, "net_moment_μB_per_formula_unit": 0.0, "site_moments_μB": {"Co": [0.62, -0.62]}, "list_of_orders": [{"order": "the ground state's order (spins opposed in none of the Co–Co pairs at 2.40 Å and 2/3 at 3.67 Å)", "energy_meV_per_magnetic_atom": -1.7}, {"order": "Co opposed to V (spins opposed in all of the Co–V pairs at 2.32 Å, none of the Co–Co pairs at 2.40 Å, none at 3.67 Å and all of the Co–V pairs at 4.89 Å) (0.3 μB on V)", "energy_meV_per_magnetic_atom": 0}, {"order": "spins opposed in all of the Co–V pairs at 2.32 Å, half of the Co–Co pairs at 2.40 Å, half at 3.67 Å and none of the Co–V pairs at 4.89 Å (0.3 μB on only 1/4 of the V)", "energy_meV_per_magnetic_atom": 0.7}]}, "structure": {"cell": {"a": 6.612, "c": 2.754}, "sites": [["V", "4g", 0.172, 0.672, 0], ["Co", "4h", 0.3708, 0.8708, 0.5], ["Rh", "2b", 0, 0, 0.5]], "relaxed_in": "r²SCAN", "starting_structure": "a calculated one from the Alexandria database"}, "ground_state": {"method": "r²SCAN", "program": "dft", "energy_above_hull_meV_per_atom": 107}, "notes_on_the_results": {"notes": ["By their coarse meshes of k-points, the list's energies can be several meV off.", "The magnetic order is undecided, since the lowest states are too close to rank with confidence. One of them has a net moment of 0.3 μB per formula unit, and the values are for another. Spins are parallel out to 2.75 Å, and opposed in 2/3 of the Co–Co pairs at 3.67 Å and in all at 4.59 Å. The spins form (100) layers 1.7 Å apart, two up and two down. DFT often gives a metal weak moments that the real one lacks, so this one's may not be real.", "This is the lowest state found from 46 collinear starts. The list's distances and energies, per Co, are from rougher runs with fewer k-points, on the structure relaxed from parallel spins. With the two compared states relaxed and with the full k-points, this state lies 3.1 meV per Co below the state that parallel spins led to. Some spins of a parallel start turned over by themselves, so there is no relaxed parallel state to compare with. The list leaves out further states, from +2.6 up."]}}